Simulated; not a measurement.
{"formula": "MnTi2GeO6", "space_group": "R3", "property": "electronic permittivity and Born charges", "method": {"name": "HSE06 perturbation theory, with the ions held, on the structure from r²SCAN+U (U = 1.7 eV on Mn and 1.4 eV on Ti), in its magnetic order and averaged over that order's domains", "program": "dft", "known_error": "In our tests of HSE06 on 15 magnetic insulators, beside four in which it gave no value or didn't finish, the electronic permittivity was typically 6% from the measured one, and no crystal's mean error was much over 10%, except in two compounds of Eu, whose values were 20 and 51% too high."}, "notes": ["The indices and the reflectance, at normal incidence, hold well below the gap and above the vibrations, and the polarisability is by Clausius and Mossotti's relation. A single permittivity is a mean over directions, and the single index and the reflectance follow from the mean electronic permittivity. The principal indices are listed lowest first, and the birefringence is their spread.", "Tensors have x along a and y in the plane of a and b, and a Born tensor is that of the atom at its site's listed position, with a row for each direction of the field. An element's sites are numbered in the structure's order.", "The structure's stability wasn't tested in HSE06.", "The remaining notes are on the crystal's structure and ground state.", "In our tests on oxides, the gap in r²SCAN with a U missed measured ones by 0.5 eV on average, and was about as often too wide as too narrow.", "r²SCAN+U can choose the wrong magnetic order, or give one to a crystal that really has none."], "values": {"electronic_permittivity": 5.88, "refractive_index": 2.42, "principal_refractive_indices": [2.299, 2.484, 2.484], "birefringence": 0.186, "reflectance_below_the_gap": 0.173, "electronic_polarisability_Å3_per_formula_unit": 17.3, "electronic_permittivity_tensor": [[6.17, 0, 0], [0, 6.17, 0], [0, 0, 5.28]], "born_charges_e": [{"site": "Mn", "mean": 2.85, "tensor": [[2.7, 0.01, 0], [-0.01, 2.7, 0], [0, 0, 3.15]]}, {"site": "Ti1", "mean": 5.09, "tensor": [[5.97, -0.94, 0], [0.94, 5.97, 0], [0, 0, 3.31]]}, {"site": "Ti2", "mean": 5.59, "tensor": [[6.24, 1.02, 0], [-1.02, 6.24, 0], [0, 0, 4.29]]}, {"site": "Ge", "mean": 3.13, "tensor": [[3.34, -0.13, 0], [0.13, 3.34, 0], [0, 0, 2.71]]}, {"site": "O1", "mean": -2.75, "tensor": [[-3.18, 0.18, 1.08], [0.38, -3.0, -1.19], [0.87, -0.89, -2.07]]}, {"site": "O2", "mean": -2.8, "tensor": [[-3.36, 1.04, 0.03], [0.81, -2.63, 0.79], [0.23, 0.7, -2.41]]}]}, "structure": {"cell": {"a": 5.102, "c": 15.577}, "sites": [["Mn", "3a", 0, 0, 0], ["Ti", "3a", 0, 0, 0.2087], ["Ti", "3a", 0, 0, 0.5208], ["Ge", "3a", 0, 0, 0.7392], ["O", "9b", 0.0104, 0.3666, 0.7883], ["O", "9b", 0.0209, 0.6817, 0.2606]], "relaxed_in": "r²SCAN+U (U = 1.7 eV on Mn and 1.4 eV on Ti)", "starting_structure": "a calculated one, made by putting other elements into a structure from the Materials Project or the Crystallography Open Database and relaxing it with the learned potential PET-OMat"}, "ground_state": {"method": "r²SCAN+U", "program": "dft", "energy_above_hull_meV_per_atom": 142, "magnetic_order": "antiferromagnetic"}, "run_times": {"this_property": ["HSE06 single point (20 atoms, 18 k-points, spin-polarised): 20 s on 16 vCPUs (AMD EPYC).", "HSE06 DFPT permittivity and Born charges with their ground state (20 atoms, 18 k-points, further k-points of its own for the field's response, spin-polarised): 6.7 min on 16 vCPUs (AMD EPYC).", "Together these used 1.9 vCPU-hours."]}}